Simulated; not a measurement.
{"formula": "CmRhIr", "space_group": "Imma", "property": "relaxed structure and formation energy", "method": {"name": "r²SCAN", "program": "dft", "known_error": "On compounds of Pa to Cm in our tests, with or without rVV10, it missed over 50 measured formation enthalpies by 0.07 to 0.08 eV per atom and 147 volumes by 2.2% on average."}, "notes": ["DFT took every step of the relaxation. No distortion of lower symmetry was looked for, except any that an order of spins or orbitals brings, so the crystal may be unstable against one.", "The values with spin–orbit coupling rest on a further run, with no atom moved and the spins started along c. All the others leave it out. With Pa to Cm we haven't tested the coupling's effect on the formation energy against measurement, and it can differ much between functionals and between programs.", "The hull is built from a list of measured and predicted phases of these elements, in the same method. Most of those were relaxed by a learned potential and then loosely by DFT, which in a few left the potential's cell as it was.", "In our tests the cohesive energies of 22 transition metals missed by 0.4 eV per atom on average, and a compound carries its elements' errors in proportion.", "In our tests the cohesive energies of Th to Cm missed by up to 1 eV per atom.", "The density takes Cm's mass number as 247.", "The states at the Fermi level are averaged over about 0.1 eV.", "Our list of phases has no other structure of this formula, so none was compared.", "Nearly all the compounds of Cm from which the hull is built are copies of like elements' compounds, so a missing competing phase is likelier than usual.", "Curium has no stable isotope, so this crystal is radioactive.", "r²SCAN can choose the wrong magnetic order in a metal."], "values": {"formation_energy_eV_per_atom": -0.742, "energy_above_hull_meV_per_atom": 0, "cohesive_energy_eV_per_atom": 6.19, "band_gap_eV": 0.0, "states_at_fermi_level_per_eV_per_atom": 0.49, "unenhanced_sommerfeld_coefficient_mJ_per_K2_per_mol_of_atoms": 1.15, "density_g_per_cm3": 16.62, "volume_Å3_per_atom": 18.06, "magnetic_order": "ferromagnetic", "kind_of_order_is_decided_in_this_method": true, "net_moment_μB_per_formula_unit": 6.97, "formation_energy_with_spin_orbit_eV_per_atom": -0.762, "band_gap_with_spin_orbit_eV": 0.0, "states_at_fermi_level_with_spin_orbit_per_eV_per_atom": 0.58, "dimensions_of_bonding": 3, "is_polar": false, "nearest_neighbours_Å": {"Ir–Ir": 2.67, "Rh–Rh": 2.67, "Cm–Rh": 3.13}, "neighbours": {"Cm": "6 Rh (4 at 3.13 and 2 at 3.15 Å), 6 Ir at 3.14 Å and 4 Cm (2 at 3.27 and 2 at 3.29 Å)", "Rh": "2 Rh at 2.67 Å, 4 Ir at 2.68 Å and 6 Cm (4 at 3.13 and 2 at 3.15 Å) [icosahedron]", "Ir": "2 Ir at 2.67 Å, 4 Rh at 2.68 Å and 6 Cm at 3.14 Å [icosahedron]"}, "lowest_mixture_of_other_formulas": [{"formula": "Cm2Rh3Ir", "space_group": "R-3m", "share_of_atoms": 0.5, "formation_energy_eV_per_atom": -0.722, "structure_is_by_analogy": true}, {"formula": "Cm2RhIr3", "space_group": "R-3m", "share_of_atoms": 0.5, "formation_energy_eV_per_atom": -0.759, "structure_is_by_analogy": true}], "energy_above_that_mixture_meV_per_atom": -2}, "structure": {"cell": {"a": 5.345, "b": 5.341, "c": 7.59}, "sites": [["Cm", "4e", 0, 0.25, 0.624], ["Rh", "4a", 0, 0, 0], ["Ir", "4c", 0.25, 0.25, 0.25]], "relaxed_in": "r²SCAN", "before_relaxation": {"source": "a guess, made by putting other elements into another crystal's structure, with its cell estimated from like compounds, by learned potentials and a fit to DFT's volumes", "space_group": "Imma", "cell": {"a": 5.313, "b": 5.405, "c": 7.643}, "sites": [["Cm", "4e", 0, 0.25, 0.6234], ["Rh", "4a", 0, 0, 0], ["Ir", "4c", 0.25, 0.25, 0.25]]}}, "notes_on_the_results": {"notes": ["The formation energy is relative to antiferromagnetic distorted double hcp Cm, fcc Rh and fcc Ir.", "The relaxed crystal is itself among the listed phases, one built by analogy with a form of NdRhIr."]}, "run_times": {"relaxation_and_ground_state": ["r²SCAN single point, 9 runs (spin-polarised): from 8 s (6 atoms, 72 k-points) to 40 s (6 atoms, 9×9×9 k-mesh) on 4 vCPUs (AMD EPYC), summing to 2.8 min.", "r²SCAN single point, 9 runs (spin-polarised): from 7 s (12 atoms, 160 k-points, light settings) to 65 s (12 atoms, 192 k-points, light settings) on 16 vCPUs, summing to 3.5 min.", "r²SCAN relaxation, 2 runs (6 atoms, spin-polarised): 69 s (7×7×7 k-mesh, 6 steps) and 71 s (9×9×9 k-mesh, 4 steps) on 16 vCPUs (Intel Xeon).", "r²SCAN single point with band energies (6 atoms, 10×10×10 k-mesh, bands at 280 k-points, spin-polarised): 53 s on 16 vCPUs (Intel Xeon).", "r²SCAN single point with density of states (6 atoms, 6×6×6 k-mesh, 12×12×12 k-mesh for the density of states, spin-polarised): 10 s on 16 vCPUs (AMD EPYC).", "r²SCAN+SOC single point with density of states (6 atoms, 6×6×6 k-mesh, 12×12×12 k-mesh for the density of states): 2.5 min on 16 vCPUs (Intel Xeon).", "Together these used 2.7 vCPU-hours."]}}